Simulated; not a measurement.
{"formula": "Ag2MgCr2O8", "space_group": "Amm2", "property": "Bader charges", "method": {"name": "r²SCAN, with Bader's analysis of the density", "program": "our DFT code", "known_error": "In our tests on over 100 crystals, our DFT code's and VASP's mean charges of an element differed by 0.01 e in the median, and by about 0.3 e at most, in perchlorates, where our DFT code's match a calculation with all the electrons."}, "notes": ["Sites are numbered by element in the order of the structure's list, and are given only where an element's atoms differ by 0.05 e or more.", "A Bader charge is not an oxidation state: in a salt it's usually smaller, and in an alloy it also counts how the atoms share the space.", "Our own script averages the atoms' charges, and gives any maximum of the density on a bond between two like atoms of a non-metal or metalloid to those atoms.", "The remaining notes are on the crystal's structure and ground state.", "The gap in r²SCAN is typically 20 to 30% too narrow, by our tests."], "values": {"mean_charges_e": {"Ag": 0.86, "Mg": 1.76, "Cr": 2.16, "O": -0.97}, "charges_of_unlike_sites_e": {"O1": -0.83, "O2": -1.12, "O3": -1.1, "O4": -0.84}, "mean_basin_volumes_Å3": {"Ag": 16.7, "Mg": 5.6, "Cr": 7.4, "O": 15.7}}, "structure": {"cell": {"a": 6.392, "b": 6.246, "c": 8.988}, "sites": [["Ag", "4c", 0.2611, 0, 0], ["Mg", "2a", 0, 0, 0.3453], ["Cr", "2a", 0, 0, 0.6438], ["Cr", "2b", 0.5, 0, 0.362], ["O", "4c", 0.2042, 0, 0.7488], ["O", "4c", 0.2786, 0, 0.2579], ["O", "4d", 0, 0.2089, 0.5233], ["O", "4e", 0.5, 0.2099, 0.4674]], "relaxed_in": "r²SCAN", "starting_structure": "a calculated one from the Materials Project"}, "ground_state": {"method": "r²SCAN", "program": "our DFT code", "energy_above_hull_meV_per_atom": 91, "magnetic_order": "none"}, "run_times": {"this_property": ["Our DFT code, r²SCAN single point with Bader charges (13 atoms, 216 k-points): 31 s on 4 vCPUs (AMD EPYC)."]}}